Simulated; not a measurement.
{"formula": "ReF6", "space_group": "Pnma", "property": "Bader charges", "method": {"name": "r²SCAN+rVV10, with Bader's analysis of the density", "program": "our DFT code", "known_error": "In our tests on over 100 crystals, our DFT code's and VASP's mean charges of an element differed by 0.01 e in the median, and by about 0.3 e at most, in perchlorates, where our DFT code's match a calculation with all the electrons."}, "notes": ["A Bader charge is not an oxidation state: in a salt it's usually smaller, and in an alloy it also counts how the atoms share the space.", "Our own script averages the atoms' charges, and gives any maximum of the density on a bond between two like atoms of a non-metal or metalloid to those atoms.", "The values leave out spin–orbit coupling.", "The remaining notes are on the crystal's structure and ground state.", "Without a U, the gap in r²SCAN+rVV10 of a compound with moments on an open d shell can be several times too narrow.", "The magnetic orders were compared without spin–orbit coupling, which is strong on Re, and can change which is lowest.", "r²SCAN+rVV10 can choose the wrong magnetic order, or give one to a crystal that really has none."], "caution": "The crystal's structure or ground state is in some doubt; see the notes after the results.", "structure": {"cell": {"a": 9.196, "b": 8.463, "c": 4.797}, "sites": [["Re", "4c", 0.1275, 0.25, 0.0876], ["F", "4c", 0.0073, 0.25, 0.7793], ["F", "4c", 0.248, 0.25, 0.3964], ["F", "8d", 0.0139, 0.0941, 0.2389], ["F", "8d", 0.2413, 0.0938, 0.9386]], "relaxed_in": "r²SCAN+rVV10", "starting_structure": "a calculated one from the Materials Cloud three-dimensional crystals database, as copied in the data set Massive Atomic Diversity"}, "values": {"mean_charges_e": {"Re": 3.27, "F": -0.54}, "mean_basin_volumes_Å3": {"Re": 8.8, "F": 14.1}}, "ground_state": {"method": "r²SCAN+rVV10", "program": "our DFT code", "energy_above_hull_meV_per_atom": 0, "magnetic_order": "ferromagnetic", "kind_of_order_is_decided_in_this_method": false}, "notes_on_the_results": {"notes": ["The remaining notes are on the crystal's structure and ground state.", "The magnetic order is undecided, since the lowest states are too close to rank with confidence.", "The gap depends on the order: in r²SCAN+rVV10 and on the same k-points, another state, with opposed spins and no net moment, has a gap that is 0.06 eV wider."]}, "run_times": {"this_property": ["Our DFT code, r²SCAN+rVV10 single point with Bader charges (28 atoms, 120 k-points, spin-polarised): 43 s on 16 vCPUs (AMD EPYC)."]}}